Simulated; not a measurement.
{"formula": "Sc2HfSb3", "space_group": "I4/mmm", "property": "orbital make-up of the electronic states", "method": {"name": "r²SCAN+rVV10, with Löwdin's projections of the states", "program": "our DFT code", "known_error": "In our tests on 61 crystals, our DFT code and VASP agreed within 0.05 eV on a centre and 1 point on a share nine times in ten, but another choice of orbitals often changes a share by 10 to 60% of itself, and typically moves a centre by 0.1 eV, or by 0.3 for an early metal's d and 0.7 for a metal's p."}, "notes": ["Our DFT code projects the states on free atoms' orbitals, made orthogonal by Löwdin's method, and our own script averages over energy, so counts and shares are approximate.", "A shell's centre is the mean energy of the middle 80% of its filled states, over all its element's atoms, and its marks are the means around their 10% and 90% points. Its count includes its share of the bonds, so a formally empty shell has one too.", "Energies are from the Fermi level, and states are counted down to −17 eV. A shell may have gaps between its marks, so its centre is a mean and needn't be a level. Weight in a distant band can pull a mark far out, and the centre too.", "Densities of states are of both spins, and are converged to about 5%, except beside narrow peaks and in dips. Those at the Fermi level are averaged over about 0.1 eV, so beside a steep edge they take in its tail.", "The rest of the states lies in shells that aren't named, such as most elements' outer s, or in no orbital, as between the atoms. Most metals' empty p shells aren't projected on, so their neighbours' counts and shares take in part of that weight.", "The d shell of Sc is wide enough to take in part of the neighbours' states, so its weight in the filled states and at the Fermi level can be too high.", "These states are calculated without spin–orbit coupling, which would split Hf 5d and Sb 5p."], "structure": {"cell": {"a": 4.118, "c": 17.449}, "sites": [["Sc", "4e", 0, 0, 0.3324], ["Hf", "2a", 0, 0, 0], ["Sb", "2b", 0, 0, 0.5], ["Sb", "4e", 0, 0, 0.1654]], "relaxed_in": "r²SCAN+rVV10", "starting_structure": "a calculated one from the Alexandria database"}, "values": {"filled_shells": {"Sc 3d": {"electrons_per_atom": 1.9, "centre_eV": -2.61, "lower_mark_eV": null, "upper_mark_eV": -0.8}, "Hf 5d": {"electrons_per_atom": 3.0, "centre_eV": -3.18, "lower_mark_eV": null, "upper_mark_eV": -0.7}, "Sb 5s": {"electrons_per_atom": 1.6, "centre_eV": -10.04, "lower_mark_eV": -10.9, "upper_mark_eV": -8.4}, "Sb 5p": {"electrons_per_atom": 3.9, "centre_eV": -3.24, "lower_mark_eV": -5.0, "upper_mark_eV": -1.8}}, "states_at_the_fermi_level_per_eV_per_atom": 0.33, "mean_states_per_eV_per_atom_in_ranges_from_the_fermi_level": {"−1.5 to 0 eV": 0.2, "−0.3 to 0 eV": 0.29, "0 to 0.3 eV": 0.4, "0 to 1.5 eV": 0.91}, "shares_at_the_fermi_level_percent": {"Sc 3d": 43, "Hf 5d": 35, "Sb 5p": 15, "Sb 5s": 1, "the rest": 6}, "states_at_the_fermi_level_per_eV_per_atom_of_its_element": {"Sc 3d": 0.42, "Hf 5d": 0.69, "Sb 5s": 0.005, "Sb 5p": 0.095}}, "ground_state": {"method": "r²SCAN+rVV10", "program": "our DFT code", "energy_above_hull_meV_per_atom": 48, "magnetic_order": "none"}, "notes_on_the_results": {"notes": ["Part of Sc 3d lies far down, among the s bands, which pull its lower mark down to −6.8 eV, so that isn't given as a value.", "Part of Hf 5d lies far down, among the s bands, which pull its lower mark down to −7.8 eV, so that isn't given as a value.", "Within 1.5 eV of the Fermi level the density of states, per eV and atom and averaged over about 0.1 eV, is highest (1.99) at the upper end of that range. Within 1.5 eV of the Fermi level it is lowest (0.13) at −0.85 eV."]}, "run_times": {"this_property": ["Our DFT code, r²SCAN+rVV10 single point with density of states (6 atoms, 9×9×9 k-mesh, 16×16×16 k-mesh for the density of states): 20 s on 16 vCPUs (AMD EPYC)."]}}